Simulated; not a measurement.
{"formula": "BaCuScTe2Se", "space_group": "Cmcm", "property": "point defect", "of": {"defect": "Se vacancy"}, "method": {"name": "r²SCAN+rVV10 supercell at one k-point, searched from several starting structures in PBEsol, corrected for its size, and set against HSE06's band edges", "program": "VASP 6.6.1, with our DFT code for the band edges and the permittivity, and pydefect 0.10.1 for the correction", "known_error": "Seven anion vacancies' levels were 0.6 eV from measured ones on average; formation energies were 0.5 eV off for Schottky and Frenkel pairs, nearly all in halides, and a like calculation of neutral oxygen vacancies was 0.8 eV off."}, "notes": ["Charges from +2 to 0 were calculated, in a supercell of 48 atoms whose images lie 9.6 Å apart. There, at one mean-value k-point, away from Γ, VASP relaxed six defect structures with PBEsol, and then, with r²SCAN+rVV10, the best at each charge that the defect held. A relaxation stops, often at its first step in the second functional, once it is predicted to gain under 4 meV more in the first or 8 meV in the second, and that gain is counted. One that runs out of steps may have up to 50 meV left. The size correction (after Kumagai and Oba) uses a static permittivity of 15 to 25 by axis.", "Only the nearest neighbours are listed, so longer bonds may be left out.", "The remaining notes are on the crystal's structure and ground state.", "r²SCAN+rVV10 puts Cu's and Ag's filled d levels too high, so such a compound's gap is typically 0.6 to 1.1 eV too narrow, and can close.", "With spin–orbit coupling a gap in r²SCAN+rVV10 is usually too narrow, so it needn't be nearer the real one than the gap without."], "caution": "Some of these results are doubtful; see the notes after them.", "structure": {"cell": {"a": 4.225, "b": 14.522, "c": 10.556}, "sites": [["Ba", "4c", 0, 0.2656, 0.25], ["Cu", "4c", 0, 0.5277, 0.25], ["Sc", "4a", 0, 0, 0], ["Te", "8f", 0, 0.3652, 0.5535], ["Se", "4c", 0, 0.9393, 0.25]], "relaxed_in": "r²SCAN+rVV10", "starting_structure": "a calculated one from the Open Quantum Materials Database"}, "values": {"host_band_gap_eV": 1.01, "stable_charges": [2, 0], "further_charges_may_be_stable": true, "transition_levels": [{"charges": "+2/0", "above_valence_band_eV": 0.51, "below_conduction_band_eV": 0.51}], "formation_energy_with_fermi_level_at_valence_band_top_eV": {"+2": 1.46, "+1": 2.39, "0": 2.47}, "formation_energy_with_fermi_level_in_mid_gap_eV": 2.47, "growth_for_these_energies": {"favours_the_defect": "most", "chemical_potentials_from_elements_at_0_K_eV": {"Se": -1.0}, "in_equilibrium_with": ["elemental Cu", "solid BaCuScSe₃ from OQMD", "solid BaCuScTe₃ from OQMD", "solid BaTe from the Materials Project", "solid BaSc₂Se₄ (structure by analogy)"]}, "opposite_growth": {"chemical_potentials_from_elements_at_0_K_eV": {"Se": -0.83}, "in_equilibrium_with": ["solid BaCuScSe₃ from OQMD", "solid BaCuScTe₃ from OQMD", "solid BaSc₂Se₄ (structure by analogy)", "solid BaTe₂ from the Materials Project", "solid Cu₅Te₄ from our own calculations"], "adds_to_formation_energy_eV": 0.17}}, "ground_state": {"method": "r²SCAN+rVV10", "program": "our DFT code", "energy_above_hull_meV_per_atom": 4, "magnetic_order": "none"}, "notes_on_the_results": {"notes": ["Aligned by the mean electrostatic potential, HSE06's valence-band top lies 0.36 eV below r²SCAN+rVV10's, and its conduction-band bottom 0.14 eV above r²SCAN+rVV10's, whose gap is 0.51 eV with the supercell's settings. These values leave out spin–orbit coupling, which narrows the ground state's gap by 0.14 eV. Unless it is said below, a deep level stays put while those edges move, so its depth changes by that edge's shift.", "The level (+2/0) takes more than one electron at once (negative U), and there the charge +1 lies 0.43 eV higher.", "At a charge of +2, its 2 nearest Cu (at first 2.47 Å away) move about 0.6 Å outwards, and its 2 nearest Sc (at first 2.78 Å away) move about 0.4 Å outwards. At a charge of 0, one Cu atom nearby moves 1.0 Å towards the site, and then has 1 Cu at 2.36 Å, 2 Te at 2.67 Å and 2 Sc at 3.00 Å, while one other Cu atom moves 0.9 Å towards the site.", "These energies put the crystal 4 meV per atom above its competing phases of other formulas, which is within the functional's error, so it is taken as level with them, which narrows the chemical potentials' range or fixes them.", "No run was made at a negative charge, since the search stops where PBEsol shows no level of the defect's own for more electrons, so such a state isn't ruled out."]}, "run_times": {"this_property": ["Our DFT code, r²SCAN single point, 2 runs (12 atoms): 16 s (48 k-points) and 30 s (144 k-points) on 4 vCPUs (AMD EPYC).", "Our DFT code, r²SCAN single point with band energies (12 atoms, 96 k-points, bands at 99 k-points): 16 s on 16 vCPUs (AMD EPYC).", "Our DFT code, r²SCAN single point with band energies (12 atoms, 96 k-points, bands at 8 k-points): 22 s on 4 vCPUs (AMD EPYC).", "Our DFT code, HSE06 single point with band energies (12 atoms, 81 k-points, bands at 1 k-point): 3.4 min on 16 vCPUs (AMD EPYC).", "Our DFT code, HSE06 single point (12 atoms, 81 k-points): 3.7 min on 16 vCPUs (AMD EPYC).", "Our DFT code, r²SCAN single point with band energies (12 atoms, 81 k-points, bands at 4 k-points): 14 s on 4 vCPUs (Intel Xeon).", "Our DFT code, r²SCAN DFPT Γ-point phonons, permittivity and Born charges with their ground state (12 atoms, 96 k-points, 324-point k-mesh for the density and further k-points of its own for the field's response): 3.1 min on 16 vCPUs (AMD EPYC).", "pydefect, finite-size charge corrections, 6 runs: 3 s each on 4 vCPUs (AMD EPYC), summing to 18 s.", "Its runs, timed or not, include those on the perfect crystal, and any on an element, but not those behind its hull of competing phases."]}}